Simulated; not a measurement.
{"film": "amorphous In–Ga–Zn oxide (In:Ga:Zn = 10:1:1)", "defect": "an oxygen vacancy", "method": "Plane-wave PAW DFT in VASP 6.6.1, with the potentials In_d, Ga_d_GW, Zn, O and H, at 450 eV, in a periodic amorphous cell of about 72 metal atoms, made self-consistent at the one k-point (¼, ¼, ¼). Each run begins with a rough one in PBEsol, which in a charged cell gives a BRMIX warning, as it starts from neutral atoms. Every run is a single point at a structure that r²SCAN relaxed in our DFT code, in a cell that a learned potential had quenched. A defect's structure is a minimum from a search about one site. It needn't be the lowest there, nor its charge the stable one. The cell has one defect for about 100 O, and a uniform background cancels any charge. Its O are matched to the perfect film's by the least movement, which also names any vacant site, and a distance from the defect is from the nearest of that site and its H. The O K edge is the absorption of X-rays by one O's 1s electron, in the dipole approximation, as the mean of three polarisations. The cell is made self-consistent, without spin, with a whole 1s electron or half of one taken from that O and from the cell, in the meta-GGA r²SCAN or LAK. With that density held, the empty levels are found at four special k-points. A line's energy is its level, plus the cost in total energy of the whole hole in the same functional, plus one constant for each method, which puts crystalline ZnO's highest peak at 537.6 eV, the median of seven published spectra, which span 1.1 eV. Lines are Gaussians, 1 eV wide at half height, and there are no vibrations or excitations of a second electron. Everything is for 528 to 548 eV. The edge is where the cross-section first reaches 0.25 Mb, the mean energy is weighted by it, and a peak is a maximum that stands out by 3% of the highest. An initial-state shift is the depth of r²SCAN's 1s level with no hole, less the mean in the perfect cell. For that, the levels of the half of the atoms that lie furthest from the defect are aligned with the perfect cell's. The O is the hydroxyl's, or at a vacancy the one within 4 Å whose level the vacancy changes most, up or down. It's compared with the O at the same site of the perfect film. A film's spectrum would be the mean over all its O. In, Ga and Zn count as bonded to O within 2.65, 2.35 and 2.5 Å, and to H within 2.45, 2.2 and 2.25, and H to O within 1.3. Sites with no such form, which can be most of them, give no value. Two sites that lead to one form count once, and a quantity is over those that have it in all its methods.", "film's_making": "The film is modelled by 7 cubic, periodic and stoichiometric cells of 177 atoms, with no surface and no hydrogen of their own. A learned potential cooled each from a melt, at 30 K/ps from 1,900 to 700 K, at no pressure. Most compositions were cooled more slowly, but those like this one then tend to crystallise. 1 more of this film's cells was dropped for beginning to crystallise. r²SCAN relaxed the cells to zero pressure, though a cube keeps a shear stress of about 1 GPa, and aged them: it put a vacancy (neutral, and +2) or a proton at each O, or a hydride beside each metal atom, relaxed, undid that and relaxed again, and kept any form that was over 0.04 eV lower with no O–O or metal–metal bond. A wider search can still find lower ones. A sputtered or ALD film isn't made so, and its structure may differ.", "known_errors": "At three sites in r²SCAN with a whole hole, a 3×3×3 mesh in place of the four k-points changed the cross-section by 1% on average, and moved the edge and peaks by at most 0.1 eV, though a faint peak can come or go. No larger cell was tried, and no second code has repeated a spectrum.", "lab_check": "Six measured peaks of crystalline β-Ga₂O₃, In₂O₃ and Mg(OH)₂ were compared with our nearest ones. On the scale that we had fixed beforehand, from the highest peaks of ZnO and MgO, r²SCAN's with a whole hole were 1.0 eV off on average, or 30% of the peaks' spacing, which misses our bar of 15%. That matched different peaks of MgO, so after seeing the spectra we set the scale here on ZnO alone. On it the miss is 0.5 eV (15%) with a whole hole in either functional, which is no fresh test. Half a hole does as well on the oxides, but gives no separate first peak in the hydroxide. The heights weren't checked, and we found no measured spectrum of a film like these or of a defect.", "summary_of": "O K edges", "density_g/cm³": 6.57, "cells": 7, "the change from the perfect film in the edge of the most changed O within 4 Å at charge +2, in eV": {"values": 33, "how_many_of_those_are_of_a_form_that": {"lies over another that a wider search found at its site": 7, "leaves a lasting rearrangement of the film": 9, "relaxes to another structure in HSE06": 2}, "mean": {"r²SCAN, whole hole": -0.2, "r²SCAN, half a hole": -0.24}, "standard_deviation": {"LAK, whole hole": 0.38}, "least": {"r²SCAN, whole hole": -1.14, "r²SCAN, half a hole": -1.08, "LAK, whole hole": -1.2}, "most": {"r²SCAN, half a hole": 0.28}, "mean_by_the_atom's_neighbours,_or_for_a_hydroxyl's_H_by_its_O's": {"In2GaZn (3 values)": {"r²SCAN, whole hole": -0.14, "r²SCAN, half a hole": -0.21, "LAK, whole hole": -0.17}, "In3 (6 values)": {"r²SCAN, whole hole": -0.27, "r²SCAN, half a hole": -0.29, "LAK, whole hole": -0.3}, "In3Zn (8 values)": {"r²SCAN, whole hole": -0.12, "r²SCAN, half a hole": -0.18, "LAK, whole hole": -0.21}, "In4 (10 values)": {"r²SCAN, whole hole": -0.11, "r²SCAN, half a hole": -0.15, "LAK, whole hole": -0.13}}}, "the change from the perfect film in the edge of the most changed O within 4 Å at charge 0, in eV": {"values": 26, "how_many_of_those_are_of_a_form_that": {"is shallow in r²SCAN, and may ionise in a larger cell": 11, "leaves a lasting rearrangement of the film": 4, "lies over another that a wider search found at its site": 1, "relaxes to another structure in HSE06": 1}, "mean": {"r²SCAN, whole hole": -0.4, "r²SCAN, half a hole": -0.49, "LAK, whole hole": -0.41}, "standard_deviation": {"r²SCAN, whole hole": 0.24, "r²SCAN, half a hole": 0.3}, "least": {"r²SCAN, whole hole": -0.84, "r²SCAN, half a hole": -1.14, "LAK, whole hole": -0.84}, "most": {"r²SCAN, half a hole": 0.32}, "mean_by_the_atom's_neighbours,_or_for_a_hydroxyl's_H_by_its_O's": {"In2Ga (4 values)": {"r²SCAN, whole hole": -0.5, "r²SCAN, half a hole": -0.61, "LAK, whole hole": -0.51}, "In3 (6 values)": {"r²SCAN, whole hole": -0.42, "r²SCAN, half a hole": -0.49, "LAK, whole hole": -0.44}, "In4 (8 values)": {"r²SCAN, whole hole": -0.43, "r²SCAN, half a hole": -0.54, "LAK, whole hole": -0.46}}}, "the change from the perfect film in the mean energy of the most changed O within 4 Å at charge +2, in eV": {"values": 33, "how_many_of_those_are_of_a_form_that": {"lies over another that a wider search found at its site": 7, "leaves a lasting rearrangement of the film": 9, "relaxes to another structure in HSE06": 2}, "mean": {"r²SCAN, whole hole": -0.12, "r²SCAN, half a hole": -0.19, "LAK, whole hole": -0.14}, "standard_deviation": {"r²SCAN, whole hole": 0.3, "r²SCAN, half a hole": 0.3, "LAK, whole hole": 0.3}, "least": {"r²SCAN, whole hole": -0.87, "r²SCAN, half a hole": -0.99, "LAK, whole hole": -0.89}, "most": {"r²SCAN, whole hole": 0.74, "r²SCAN, half a hole": 0.54, "LAK, whole hole": 0.72}, "mean_by_the_atom's_neighbours,_or_for_a_hydroxyl's_H_by_its_O's": {"In2GaZn (3 values)": {"r²SCAN, whole hole": -0.39, "r²SCAN, half a hole": -0.42, "LAK, whole hole": -0.39}, "In3 (6 values)": {"r²SCAN, whole hole": 0.08, "r²SCAN, half a hole": -0.04, "LAK, whole hole": 0.06}, "In3Zn (8 values)": {"r²SCAN, whole hole": -0.34}, "In4 (10 values)": {"r²SCAN, whole hole": -0.06, "r²SCAN, half a hole": -0.14, "LAK, whole hole": -0.06}}}, "the change from the perfect film in the mean energy of the most changed O within 4 Å at charge 0, in eV": {"values": 26, "how_many_of_those_are_of_a_form_that": {"is shallow in r²SCAN, and may ionise in a larger cell": 11, "leaves a lasting rearrangement of the film": 4, "lies over another that a wider search found at its site": 1, "relaxes to another structure in HSE06": 1}, "mean": {"r²SCAN, whole hole": -0.11, "r²SCAN, half a hole": -0.22, "LAK, whole hole": -0.11}, "standard_deviation": {"r²SCAN, whole hole": 0.24, "r²SCAN, half a hole": 0.26, "LAK, whole hole": 0.24}, "least": {"r²SCAN, whole hole": -0.6, "r²SCAN, half a hole": -0.74, "LAK, whole hole": -0.63}, "most": {"r²SCAN, whole hole": 0.41, "r²SCAN, half a hole": 0.32, "LAK, whole hole": 0.42}, "mean_by_the_atom's_neighbours,_or_for_a_hydroxyl's_H_by_its_O's": {"In2Ga (4 values)": {"r²SCAN, whole hole": 0.04, "r²SCAN, half a hole": -0.05, "LAK, whole hole": 0.04}, "In3 (6 values)": {"r²SCAN, whole hole": -0.09, "r²SCAN, half a hole": -0.16, "LAK, whole hole": -0.1}, "In4 (8 values)": {"r²SCAN, whole hole": -0.17, "r²SCAN, half a hole": -0.32, "LAK, whole hole": -0.17}}}, "the edge of the most changed O within 4 Å at charge +2, in eV": {"values": 33, "how_many_of_those_are_of_a_form_that": {"lies over another that a wider search found at its site": 7, "leaves a lasting rearrangement of the film": 9, "relaxes to another structure in HSE06": 2}, "mean": {"r²SCAN, whole hole": 531.28, "r²SCAN, half a hole": 531.1, "LAK, whole hole": 531.2}, "standard_deviation": {"r²SCAN, whole hole": 0.42, "r²SCAN, half a hole": 0.43, "LAK, whole hole": 0.44}, "least": {"r²SCAN, whole hole": 530.18, "r²SCAN, half a hole": 530.19, "LAK, whole hole": 530.07}, "most": {"r²SCAN, whole hole": 532.14, "r²SCAN, half a hole": 532.0, "LAK, whole hole": 532.1}, "mean_by_the_atom's_neighbours,_or_for_a_hydroxyl's_H_by_its_O's": {"In2GaZn (3 values)": {"r²SCAN, whole hole": 531.83, "r²SCAN, half a hole": 531.69, "LAK, whole hole": 531.76}, "In3 (6 values)": {"r²SCAN, whole hole": 530.9, "r²SCAN, half a hole": 530.73, "LAK, whole hole": 530.81}, "In3Zn (8 values)": {"r²SCAN, whole hole": 531.24, "r²SCAN, half a hole": 531.02, "LAK, whole hole": 531.14}, "In4 (10 values)": {"r²SCAN, whole hole": 531.34, "r²SCAN, half a hole": 531.13, "LAK, whole hole": 531.28}}}, "the edge of the most changed O within 4 Å at charge 0, in eV": {"values": 26, "how_many_of_those_are_of_a_form_that": {"is shallow in r²SCAN, and may ionise in a larger cell": 11, "leaves a lasting rearrangement of the film": 4, "lies over another that a wider search found at its site": 1, "relaxes to another structure in HSE06": 1}, "mean": {"r²SCAN, whole hole": 531.29, "r²SCAN, half a hole": 531.07, "LAK, whole hole": 531.24}, "standard_deviation": {"r²SCAN, whole hole": 0.33, "r²SCAN, half a hole": 0.39, "LAK, whole hole": 0.35}, "least": {"r²SCAN, half a hole": 530.51}, "most": {"r²SCAN, whole hole": 532.14, "r²SCAN, half a hole": 532.28, "LAK, whole hole": 532.11}, "mean_by_the_atom's_neighbours,_or_for_a_hydroxyl's_H_by_its_O's": {"In2Ga (4 values)": {"r²SCAN, whole hole": 531.52, "r²SCAN, half a hole": 531.32, "LAK, whole hole": 531.48}, "In3 (6 values)": {"r²SCAN, whole hole": 531.02, "r²SCAN, half a hole": 530.82, "LAK, whole hole": 530.95}, "In4 (8 values)": {"r²SCAN, whole hole": 531.16, "r²SCAN, half a hole": 530.89, "LAK, whole hole": 531.11}}}, "the mean energy of the most changed O within 4 Å at charge +2, in eV": {"values": 33, "how_many_of_those_are_of_a_form_that": {"lies over another that a wider search found at its site": 7, "leaves a lasting rearrangement of the film": 9, "relaxes to another structure in HSE06": 2}, "mean": {"r²SCAN, whole hole": 538.23, "r²SCAN, half a hole": 538.3, "LAK, whole hole": 538.2}, "standard_deviation": {"r²SCAN, half a hole": 0.3}, "least": {"r²SCAN, whole hole": 537.67, "r²SCAN, half a hole": 537.62, "LAK, whole hole": 537.64}, "most": {"r²SCAN, whole hole": 538.74, "r²SCAN, half a hole": 538.74, "LAK, whole hole": 538.71}, "mean_by_the_atom's_neighbours,_or_for_a_hydroxyl's_H_by_its_O's": {"In2GaZn (3 values)": {"r²SCAN, whole hole": 538.28, "r²SCAN, half a hole": 538.49, "LAK, whole hole": 538.26}, "In3 (6 values)": {"r²SCAN, whole hole": 538.46, "r²SCAN, half a hole": 538.44, "LAK, whole hole": 538.42}, "In3Zn (8 values)": {"r²SCAN, whole hole": 538.04, "r²SCAN, half a hole": 538.12, "LAK, whole hole": 538.01}, "In4 (10 values)": {"r²SCAN, whole hole": 538.12, "r²SCAN, half a hole": 538.15, "LAK, whole hole": 538.1}}}, "the mean energy of the most changed O within 4 Å at charge 0, in eV": {"values": 26, "how_many_of_those_are_of_a_form_that": {"is shallow in r²SCAN, and may ionise in a larger cell": 11, "leaves a lasting rearrangement of the film": 4, "lies over another that a wider search found at its site": 1, "relaxes to another structure in HSE06": 1}, "mean": {"r²SCAN, whole hole": 538.25, "r²SCAN, half a hole": 538.31, "LAK, whole hole": 538.23}, "standard_deviation": {"r²SCAN, whole hole": 0.24, "r²SCAN, half a hole": 0.3}, "least": {"r²SCAN, whole hole": 537.98, "LAK, whole hole": 537.96}, "most": {"r²SCAN, whole hole": 538.84, "r²SCAN, half a hole": 539.11, "LAK, whole hole": 538.83}, "mean_by_the_atom's_neighbours,_or_for_a_hydroxyl's_H_by_its_O's": {"In2Ga (4 values)": {"r²SCAN, whole hole": 538.48, "r²SCAN, half a hole": 538.64, "LAK, whole hole": 538.44}, "In3 (6 values)": {"r²SCAN, whole hole": 538.12, "r²SCAN, half a hole": 538.19, "LAK, whole hole": 538.1}, "In4 (8 values)": {"r²SCAN, whole hole": 538.11, "r²SCAN, half a hole": 538.09, "LAK, whole hole": 538.11}}}}